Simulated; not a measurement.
{"material": "amorphous Zr₀.₆Hf₀.₄O₂ on 4H-SiC", "family": "amorphous insulators on GaN and silicon carbide", "design": {"channel": "4H-SiC", "host": "Zr", "guest": "Hf", "share": 0.4, "nitrogen": 0}, "what": "one cell of amorphous Zr₀.₆Hf₀.₄O₂", "formula": "Hf13Zr20O66", "method": "Quenched from the melt with the learned potential PET-MAD, which also gave the vibrations, and relaxed with its cell in r²SCAN (our DFT code). The gap with vibrations is from one snapshot, so its difference from the gap at rest is noisy. A gap is at Γ. It passes over one filled level for every 20 anions, and up to as many empty ones that are spread over fewer than ten atoms. The optical permittivity is from r²SCAN in VASP.", "check_against_measurements": {"summary": "Barriers for holes were compared with 18 photoemission values from three groups, mostly of simple oxides on GaN. A change of insulator within one group's values was 0.63 eV off, against 1.03 eV for predicting no change, but among the metal oxides alone it was hardly better than predicting no change. Barriers for electrons failed the same check (1.6 eV off, no better than no change), and oxynitrides, the interface's own dipole and the other properties are unchecked.", "properties": {"barrier for holes": {"bar": "missed, with an error in a change of 0.63 eV, where 0.5 was allowed and predicting no change gives 1.03", "least_change_taken_as_resolved": "0.65 eV"}}, "failed": {"barrier for electrons": "an error in a change of 1.63 eV, against a bar of 0.50 and 1.60 for predicting no change"}}, "known_limit": "Against 12 measured cases on GaN and SiC, ten of this method's conduction edges were within about 0.8 eV, as often high as low. MgO's was about 3 eV too low, and that of an oxide of Al and Ti 1.5 eV too high. So a change in the barrier for electrons between insulators was no better than predicting none.", "caveats": ["By our own rule, a cell is partly crystallised if its cations' strongest Bragg peak is over half a perfect crystal's. Glassy ones have 0.15 to 0.4 of it, and some lie between.", "The hybrid's gaps of these glasses can miss those of real films by about 2 eV either way. Silica's is 9.9 eV against a measured 8.9 (Afanas'ev and Stesmans, 2000), and MgO's barriers on GaN are 2.3 eV for holes and 0.1 for electrons, against a measured 1.2 and 2.8 (Supardan and colleagues, 2019)."], "quench_ps": 14.1, "partly_crystallised": false, "density_g_cm3": 6.916, "optical_permittivity_zz": 4.466, "gap_ev": {"r2scan": 4.191, "hse06": 5.279, "dielectric_dependent_pbe0": 5.797, "dielectric_dependent_pbe0_with_vibrations": 5.597}, "cations": {"Hf": {"anions_around": 6.462, "median_bond_angstrom": 2.12}, "Zr": {"anions_around": 6.45, "median_bond_angstrom": 2.124}}, "largest_force_left_ev_angstrom": 0.02, "structure_from_learned_potential": {"lattice_angstrom": [[10.77, 0.0, 0.0], [0.0, 10.77, 0.0], [0.0, 0.0, 10.77]], "sites_fractional": [["O", 0.2496, 0.3451, 0.4935], ["Zr", 0.8268, 0.5769, 0.7487], ["O", 0.866, 0.3544, 0.0983], ["O", 0.1378, 0.2908, 0.1671], ["Zr", 0.5187, 0.2356, 0.2744], ["Zr", 0.0373, 0.7822, 0.8169], ["O", 0.0426, 0.31, 0.3955], ["Zr", 0.0508, 0.8912, 0.1127], ["O", 0.4634, 0.2016, 0.9464], ["O", 0.5984, 0.6797, 0.3457], ["Hf", 0.2284, 0.2569, 0.3307], ["O", 0.1208, 0.0662, 0.0779], ["O", 0.8735, 0.1185, 0.0338], ["O", 0.4731, 0.6875, 0.1184], ["O", 0.1483, 0.8399, 0.266], ["Hf", 0.897, 0.8082, 0.5408], ["Hf", 0.5778, 0.0938, 0.8415], ["Zr", 0.024, 0.237, 0.0168], ["O", 0.5887, 0.9429, 0.5668], ["Zr", 0.5743, 0.5915, 0.966], ["O", 0.6217, 0.4257, 0.5948], ["O", 0.6143, 0.0782, 0.3254], ["O", 0.4926, 0.7673, 0.8902], ["Hf", 0.4357, 0.0689, 0.5843], ["O", 0.9432, 0.8936, 0.9472], ["O", 0.4571, 0.9674, 0.7625], ["O", 0.0101, 0.1604, 0.8406], ["O", 0.3991, 0.5534, 0.45], ["O", 0.9414, 0.7072, 0.3896], ["O", 0.1648, 0.3612, 0.7351], ["O", 0.7652, 0.4936, 0.9368], ["O", 0.9588, 0.7109, 0.1406], ["Hf", 0.1788, 0.1622, 0.7357], ["O", 0.0593, 0.4434, 0.9923], ["O", 0.1633, 0.8023, 0.974], ["O", 0.3329, 0.4985, 0.973], ["O", 0.6534, 0.2274, 0.1447], ["O", 0.2499, 0.0283, 0.5983], ["O", 0.6533, 0.8849, 0.2145], ["Zr", 0.2111, 0.4617, 0.1107], ["Zr", 0.3633, 0.3667, 0.8431], ["Hf", 0.1155, 0.6563, 0.3373], ["Hf", 0.9015, 0.3762, 0.2897], ["O", 0.8203, 0.1417, 0.5644], ["O", 0.7051, 0.7118, 0.0591], ["O", 0.562, 0.4098, 0.36], ["Zr", 0.0728, 0.3903, 0.582], ["O", 0.3568, 0.3828, 0.2345], ["Zr", 0.5765, 0.8899, 0.3925], ["Zr", 0.5882, 0.8108, 0.715], ["O", 0.9448, 0.9116, 0.7122], ["O", 0.128, 0.5514, 0.5022], ["O", 0.8857, 0.4075, 0.693], ["O", 0.3979, 0.9546, 0.4187], ["O", 0.4335, 0.2097, 0.448], ["O", 0.146, 0.0951, 0.3525], ["O", 0.5826, 0.1736, 0.6674], ["Zr", 0.2975, 0.6425, 0.5974], ["Hf", 0.5602, 0.8487, 0.0592], ["O", 0.3601, 0.2219, 0.7002], ["O", 0.0403, 0.5044, 0.2313], ["O", 0.6471, 0.0136, 0.0122], ["Hf", 0.4581, 0.5556, 0.2559], ["O", 0.4498, 0.7411, 0.62], ["O", 0.2194, 0.7566, 0.4704], ["O", 0.8185, 0.3923, 0.4574], ["O", 0.94, 0.6413, 0.8898], ["Hf", 0.2086, 0.937, 0.4296], ["Zr", 0.7416, 0.2818, 0.6437], ["O", 0.2173, 0.7495, 0.7432], ["O", 0.7967, 0.5458, 0.2656], ["O", 0.0154, 0.9421, 0.4781], ["O", 0.2251, 0.254, 0.9362], ["O", 0.3614, 0.1495, 0.2111], ["Zr", 0.6933, 0.5344, 0.4463], ["O", 0.8862, 0.9258, 0.2062], ["Zr", 0.868, 0.0313, 0.8535], ["O", 0.7644, 0.8573, 0.4179], ["Zr", 0.3155, 0.8558, 0.8719], ["O", 0.7479, 0.6669, 0.5799], ["O", 0.55, 0.4175, 0.8727], ["O", 0.5767, 0.4653, 0.1105], ["O", 0.2369, 0.0216, 0.8571], ["O", 0.3926, 0.9399, 0.0351], ["Zr", 0.3032, 0.1098, 0.0361], ["Hf", 0.8002, 0.7505, 0.2461], ["Zr", 0.4329, 0.3875, 0.5346], ["Hf", 0.6778, 0.3369, 0.9966], ["O", 0.9685, 0.6776, 0.6645], ["Hf", 0.7538, 0.0624, 0.1794], ["O", 0.7046, 0.953, 0.7889], ["O", 0.3715, 0.4856, 0.6881], ["O", 0.6658, 0.6579, 0.7995], ["O", 0.8647, 0.1808, 0.2916], ["O", 0.2662, 0.6006, 0.2288], ["Zr", 0.9651, 0.1228, 0.4472], ["O", 0.059, 0.1941, 0.5957], ["Zr", 0.9141, 0.5466, 0.0544], ["O", 0.7336, 0.217, 0.846]]}, "structure_after_r2scan": {"lattice_angstrom": [[10.567, 0.182, 0.03], [0.182, 10.656, -0.17], [0.03, -0.17, 11.096]], "sites_fractional": [["O", 0.2405, 0.3185, 0.4965], ["Zr", 0.8321, 0.578, 0.7432], ["O", 0.8554, 0.3763, 0.1066], ["O", 0.1098, 0.3009, 0.1814], ["Zr", 0.5153, 0.2421, 0.2845], ["Zr", 0.0455, 0.7825, 0.8215], ["O", 0.0153, 0.3241, 0.4098], ["Zr", 0.0707, 0.891, 0.116], ["O", 0.4507, 0.189, 0.9393], ["O", 0.5545, 0.6822, 0.3474], ["Hf", 0.2134, 0.2615, 0.3248], ["O", 0.1226, 0.0717, 0.0799], ["O", 0.8601, 0.1492, 0.037], ["O", 0.4881, 0.6885, 0.0998], ["O", 0.156, 0.8362, 0.2741], ["Hf", 0.902, 0.8161, 0.5539], ["Hf", 0.5713, 0.0758, 0.8422], ["Zr", 0.0206, 0.2531, 0.0228], ["O", 0.5818, 0.9253, 0.5557], ["Zr", 0.5602, 0.5726, 0.9352], ["O", 0.6055, 0.4011, 0.5927], ["O", 0.6139, 0.0656, 0.3074], ["O", 0.4991, 0.76, 0.8752], ["Hf", 0.4354, 0.0546, 0.5827], ["O", 0.9522, 0.8992, 0.9578], ["O", 0.4558, 0.9541, 0.7505], ["O", 0.0077, 0.1597, 0.8519], ["O", 0.4093, 0.5112, 0.4798], ["O", 0.9661, 0.717, 0.4032], ["O", 0.15, 0.3456, 0.7447], ["O", 0.7791, 0.4659, 0.906], ["O", 0.9727, 0.7239, 0.1268], ["Hf", 0.1615, 0.1506, 0.7295], ["O", 0.0502, 0.4571, 0.0071], ["O", 0.1773, 0.8053, 0.9739], ["O", 0.3443, 0.5015, 0.9851], ["O", 0.6302, 0.2218, 0.1378], ["O", 0.2455, 0.0214, 0.5992], ["O", 0.6776, 0.8595, 0.2022], ["Zr", 0.2038, 0.4639, 0.1147], ["Zr", 0.3543, 0.3566, 0.8606], ["Hf", 0.1436, 0.6507, 0.3547], ["Hf", 0.8866, 0.4125, 0.2953], ["O", 0.7982, 0.1635, 0.5488], ["O", 0.7131, 0.6912, 0.9976], ["O", 0.5787, 0.4211, 0.3291], ["Zr", 0.0697, 0.3885, 0.5877], ["O", 0.3549, 0.3793, 0.2342], ["Zr", 0.5781, 0.8876, 0.3768], ["Zr", 0.5982, 0.7949, 0.7033], ["O", 0.9571, 0.9192, 0.7237], ["O", 0.1505, 0.5461, 0.5142], ["O", 0.8791, 0.4093, 0.6673], ["O", 0.3951, 0.9584, 0.4142], ["O", 0.4615, 0.203, 0.4608], ["O", 0.1369, 0.1008, 0.3544], ["O", 0.5746, 0.1575, 0.6791], ["Zr", 0.3059, 0.6353, 0.6045], ["Hf", 0.591, 0.8314, 0.0438], ["O", 0.3484, 0.2159, 0.7031], ["O", 0.0541, 0.5136, 0.2598], ["O", 0.6768, 0.0024, 0.0016], ["Hf", 0.4742, 0.5532, 0.224], ["O", 0.4823, 0.6986, 0.5967], ["O", 0.2352, 0.761, 0.4836], ["O", 0.7923, 0.4885, 0.4343], ["O", 0.9404, 0.6462, 0.8812], ["Hf", 0.2026, 0.9394, 0.4309], ["Zr", 0.7263, 0.2756, 0.6683], ["O", 0.2311, 0.7517, 0.7469], ["O", 0.8059, 0.5879, 0.2188], ["O", 0.0078, 0.9549, 0.484], ["O", 0.2255, 0.2793, 0.9802], ["O", 0.3529, 0.1492, 0.2198], ["Zr", 0.6166, 0.5528, 0.4775], ["O", 0.9077, 0.9506, 0.2174], ["Zr", 0.8629, 0.0287, 0.8693], ["O", 0.768, 0.8559, 0.4196], ["Zr", 0.3259, 0.8615, 0.8729], ["O", 0.7479, 0.7038, 0.6018], ["O", 0.5486, 0.3889, 0.8675], ["O", 0.5918, 0.4666, 0.0882], ["O", 0.2416, 0.0326, 0.8625], ["O", 0.4192, 0.9466, 0.0224], ["Zr", 0.3081, 0.1105, 0.0435], ["Hf", 0.8462, 0.7662, 0.2654], ["Zr", 0.4124, 0.3541, 0.5761], ["Hf", 0.697, 0.3232, 0.0015], ["O", 0.9801, 0.6808, 0.6638], ["Hf", 0.7563, 0.0683, 0.1772], ["O", 0.7092, 0.9356, 0.7831], ["O", 0.3551, 0.4819, 0.7155], ["O", 0.6466, 0.6129, 0.7714], ["O", 0.8438, 0.2059, 0.2921], ["O", 0.281, 0.6052, 0.2263], ["Zr", 0.9491, 0.1356, 0.4376], ["O", 0.043, 0.1927, 0.5942], ["Zr", 0.8798, 0.5677, 0.0435], ["O", 0.7297, 0.1968, 0.8459]]}, "run_times": ["r²SCAN and HSE06 on the channel's crystal in our DFT code (8 atoms): 8 s on 16 vCPUs (Intel Xeon).", "melt, quench and vibrations of the glass with PET-MAD, 6 runs (99 atoms): 1,718 to 1,877 s each on 4 vCPUs (AMD EPYC).", "r²SCAN relaxation of the glass in our DFT code, 6 runs (99 atoms): 141 to 843 s each on 16 vCPUs (AMD EPYC, Intel Xeon).", "levels of the glass in our DFT code, once with HSE06 and twice with dielectric-dependent PBE0, 6 runs (99 atoms): 269 to 452 s each on 16 vCPUs (AMD EPYC).", "melt and quench of the insulator on the channel with PET-MAD, 10 runs (270 atoms): 1,110 to 1,715 s each on 16 vCPUs (AMD EPYC).", "r²SCAN relaxation of the stack in our DFT code, 10 runs (366 atoms): 184 to 446 s each on 16 vCPUs (AMD EPYC)."]}